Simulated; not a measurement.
{"fragment": "CH3C(CH3)N", "formula": "C3H6N", "face": "NiAl(100)", "about": "Part of a network of reactions for the thermal atomic layer deposition of NiAl on itself. The slab was cut from the crystal at rev-vdW-DF2's lattice (a = 2.881 Å), and is 8.6 Å thick, with its lowest 57% of atoms held and Al outermost. In rev-vdW-DF2 its surface energy is 26% above that of the lowest face that was tried, (110), at chemical potentials midway between those of the film's equilibria with its two neighbouring solids. In rev-vdW-DF2's tests of this slab with Cl, CO and an adatom, a finer k-mesh than the energies' moved an energy of adsorption by up to 0.02 eV (1.4%), a wider cell (where the site was the same) by 0.007 eV (0.4%), and more held layers by 0.03 eV (1.9%), where the percentages are of those energies' mean size.", "method": "Plane-wave PAW DFT. rev-vdW-DF2 made the structures and vibrations, from starts that learned potentials proposed, and r²SCAN+rVV10, optB88-vdW and RPBE are single points on those structures. optB88-vdW is close kin to rev-vdW-DF2, so their agreement shows little, and RPBE has no dispersion, so it binds large fragments too weakly. A star marks what is adsorbed. Each fragment is alone in its cell on a clean face, where a film that grows is crowded and rough. Energies are electronic, with no zero-point energy unless they say so. The slab is Al48Ni36, with its lowest 48 atoms held, in a cell of 1.00 nm² by 25 Å, with a dipole correction. Its k-mesh is 2×2 shifted for structures and 3×3 shifted for energies, which are extrapolated from a Gaussian smearing of 0.2 eV. Each energy had a search for lower electronic states. rev-vdW-DF2's also tested for a magnet, and the other methods have spin only where it found one. Free molecules and solids were relaxed in rev-vdW-DF2 too, in cells and meshes of their own, and each method has one cutoff for them and the slab. Atoms count as bonded within 1.22 times the sum of their covalent radii plus 0.1 Å, and hollows of different stacking aren't told apart. Wavenumbers are with the slab held still, so by the reduced mass the stretch of a bond to one of its atoms is too low, by up to about half where that atom is much the lighter.", "search": "The learned potential PET-MAD relaxed 112 starts, which were made by docking it at random sites. It then tried 64 changes to the lowest. Another learned potential relaxed 144 more starts. DFT relaxed 2 of the proposed structures.", "known_errors": ["Against 9 binding energies of H, O and small molecules on Ru, Rh and Ir, derived from measurements, the mean absolute error was 0.33 eV (29% of the mean size) in rev-vdW-DF2, 0.49 (43%) in r²SCAN+rVV10, 0.33 (29%) in optB88-vdW and 0.29 (25%) in RPBE. In rev-vdW-DF2, all of them were too strong. RPBE's error is mostly that of NH₃ and two alkanes, which it binds too weakly or not at all. In rev-vdW-DF2, 7 differences between them of over 0.2 eV (0.61 on average) were 25% off, and 100% had the right sign. So rev-vdW-DF2 missed our pass mark (0.2 eV and 25%, with differences under 50% off and 85% right in sign). Trends between faces are barely tested. No measured case had a halogen, a precursor or a large ligand, or was on Mo or a compound.", "A random 75 early fragments were searched again, about three times as hard and from another seed. In rev-vdW-DF2 that found a state over 0.1 eV lower (3% of a mean formation energy) in 6 of them, by at most 0.8 eV. The larger ones among them had had about 50 to 65 starts on PET-MAD, where later ones have 112."], "formation_energy_eV": {"reaction": "3 CH4(g) + NH3(g) → CH3C(CH3)N* + 4.5 H2(g)", "rev-vdW-DF2": 1.02, "r²SCAN+rVV10": 1.33, "optB88-vdW": 0.87, "RPBE": 2.09, "range": "1.22 eV, 92% of their mean size (0.46 eV without RPBE)", "signs": "agree"}, "in_rev-vdW-DF2": {"bonded": "N to 2 Al", "bonds_to_the_slab_Å": {"N10–Al(s)": [1.96, 1.96]}, "own_bonds_Å": {"C1–C5": 1.5, "C5–C6": 1.5, "C5–N10": 1.29}, "bader_charge_e": -0.96, "bader_charges_e": {"C1": 0.0, "C5": 0.68, "C6": 0.01, "N10": -1.75}, "work_function_eV": {"clean": 4.22, "with_it": 3.39}, "largest_move_of_a_slab_atom_Å": 0.14, "wavenumbers_cm-1": "26 37 81 90 100 221 252 258 434 460 623 836 897 910 1055 1063 1224 1347 1350 1399 1412 1421 1423 1607 2924 2928 2977 2982 3009 3010", "poses_and_their_eV_above_it_on_the_structures_mesh": [["N to 2 Al", 0.0], ["C to 1 Al; N to 2 Al", 0.46]], "structure_Å": "C1 0.00 0.00 3.53; H2 -0.39 -0.80 2.88; H3 -0.85 0.46 4.06; H4 0.65 -0.45 4.30; C5 0.74 1.04 2.74; C6 1.43 2.11 3.54; H7 1.89 2.87 2.88; H8 0.72 2.61 4.22; H9 2.22 1.66 4.17; N10 0.77 1.03 1.46; Al(s) 1.53 2.15 0.05; Al(s) 0.02 -0.11 0.05"}, "run_times": ["a search for a fragment's poses with the learned potential PET-MAD (94 atoms): 615 s on 16 vCPUs (AMD EPYC).", "relaxations with a learned potential, and not DFT (94 atoms): 26 s on one shared H100.", "rev-vdW-DF2 relaxation of a slab, 3 runs (84 to 94 atoms): 53 to 429 s each on 16 vCPUs (AMD EPYC, Intel Xeon).", "rev-vdW-DF2 single point on a slab, with a search for lower electronic states, 3 runs (84 to 94 atoms): 25 to 516 s each on 16 vCPUs (AMD EPYC, Intel Xeon).", "r²SCAN+rVV10 single point on a slab, with a search for lower electronic states, 2 runs (84 to 94 atoms): 163 to 214 s each on 16 vCPUs (Intel Xeon).", "optB88-vdW single point on a slab, with a search for lower electronic states, 2 runs (84 to 94 atoms): 34 to 37 s each on 16 vCPUs (AMD EPYC).", "RPBE single point on a slab, with a search for lower electronic states, 2 runs (84 to 94 atoms): 58 to 66 s each on 16 vCPUs (Intel Xeon).", "rev-vdW-DF2 force constants of an adsorbate by finite differences in the DFT code, 2 runs (94 atoms): 499 to 932 s each on 16 vCPUs (AMD EPYC, Intel Xeon)."]}